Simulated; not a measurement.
{"material": "amorphous Ta₉₀Nb₁₀ oxide", "family": "optical oxide films and glasses", "design": {"base": "Ta", "second": "Nb", "second_percent": 10, "third": null, "third_percent": 0, "fourth": null, "fourth_percent": 0}, "nominal_atomic_percent": {"Nb": 2.86, "O": 71.43, "Ta": 25.71}, "method": "One cell of this glass, which learned potentials quenched from the melt and DFT then relaxed. One cell's values scatter about the glass's. Springs kept the hot anions from pairing. So fast a quench leaves more disorder than a real glass has, and the composition may really crystallise or unmix. VASP then calculated the cells in r²SCAN+rVV10 at one k-point, without spin. A cell counts as relaxed if no force is over 0.15 eV/Å. A learned potential proposes how the ions follow a strain or a field, and directions in which it slides are pinned. That can leave one cell's modulus a fifth too high. The moduli are Voigt's averages, an upper bound. Neighbours are counted within 1.32 times the cation's usual distance to its three nearest anions, and their means are over the cations. The mean bond length averages each kind of bond's median. The formation energy is from the elements' crystals and molecules, whose runs had their own cutoff and k-meshes, with no correction. The electrons' responses are plain r²SCAN's. The spectrum is of independent electrons on a finer mesh, with the empty bands raised by HSE06's shift. Tauc's line is fitted where α is 30,000 to 200,000 per cm, and no gap is given where it ends well below the cells' lowest transitions. The index is at 633 nm, from ε∞ in a finite field, with that spectrum's dispersion.", "check_against_measurements": {"summary": "Against measurements on dense films and bulk glasses of oxides and oxynitrides, this method's mean error, and its root-mean-square error in a change, were: density 1% low and 5% (45 cases); Young's modulus 18% low and 21% (29 cases); index 1% high and 3% (34 cases); dielectric constant κ 3% low and 37% (76 cases); Tauc gap 13% low and 23% (31 cases, and 1 with no value). Over amorphous materials of all sorts, they were 1% high and 2% for 50 bond lengths, and 1% high and 13% for 53 coordination numbers. No formation energy or thermal conductivity was compared.", "properties": {"density": {"bar": "met", "least_change_taken_as_resolved": "12%"}, "Young's modulus": {"bar": "missed, with an error in a change of 21% (23% among films), against a bar of 11% and 64% for predicting no change", "least_change_taken_as_resolved": "26%"}, "refractive index": {"bar": "missed, with an error in a change of 4.1% among films, against a bar of 3.5% and 19% for predicting no change", "least_change_taken_as_resolved": "7%"}, "dielectric constant κ": {"bar": "missed, with an error in a change of 37% (45% among films), against a bar of 15% and 90% for predicting no change", "least_change_taken_as_resolved": "57%"}, "Tauc gap": {"bar": "missed, with an error in a change of 23%, against a bar of 9% and 39% for predicting no change", "least_change_taken_as_resolved": "26%"}, "mean bond length": {"bar": "missed, with an error in a change of 2.7% among films, against a bar of 2% and 22% for predicting no change", "least_change_taken_as_resolved": "4%"}, "mean coordination number": {"bar": "missed, with an error in a change of 13% (15% among films), against a bar of 10% and 69% for predicting no change", "least_change_taken_as_resolved": "17%"}}}, "atoms_in_the_cell": {"Nb": 3, "O": 70, "Ta": 25}, "density_g_per_cm3": 6.955, "youngs_modulus_gpa": 85.484, "mean_coordination": 5.571, "mean_bond_length_angstrom": 1.959, "formation_energy_ev_per_atom": -2.997, "static_dielectric_constant": 18.573, "refractive_index": 2.092, "tauc_gap_ev": 4.409, "bulk_modulus_gpa": 54.843, "shear_modulus_gpa": 34.463, "electronic_dielectric_constant": 4.188, "hse06_gap_between_levels_at_gamma_ev": 4.14, "failures": [], "structure_from_the_learned_potential": {"cubic_cell_side_angstrom": 11.32, "positions_angstrom": {"Nb": [[3.368, 11.127, 6.651], [3.083, 7.703, 0.825], [6.546, 10.25, 3.445]], "O": [[4.474, 1.703, 3.024], [3.996, 2.676, 8.72], [4.799, 7.127, 1.259], [2.049, 1.061, 1.704], [3.101, 10.207, 8.678], [2.392, 6.11, 0.224], [10.77, 9.407, 1.533], [0.105, 8.523, 4.235], [7.108, 2.966, 3.224], [6.722, 2.043, 8.209], [5.935, 10.772, 9.759], [0.915, 5.883, 9.209], [4.431, 4.184, 2.322], [7.892, 5.809, 10.148], [0.211, 7.56, 6.756], [9.261, 4.753, 2.282], [0.914, 10.162, 10.356], [10.722, 11.122, 5.235], [10.408, 1.42, 2.87], [9.051, 0.595, 9.564], [0.663, 3.667, 1.159], [1.661, 9.941, 6.339], [8.49, 6.443, 4.101], [8.147, 9.566, 2.563], [1.366, 4.992, 5.579], [9.685, 3.443, 4.514], [3.395, 0.268, 4.868], [7.593, 10.364, 0.115], [2.314, 9.524, 1.034], [0.12, 3.439, 9.739], [10.623, 9.979, 7.821], [7.525, 6.85, 6.991], [7.602, 10.755, 7.551], [6.935, 11.292, 4.842], [3.578, 3.414, 5.061], [6.563, 0.3, 2.017], [3.379, 8.515, 10.358], [9.557, 9.574, 10.327], [9.247, 8.836, 5.695], [10.67, 5.719, 0.082], [8.694, 7.381, 0.844], [6.131, 4.983, 4.236], [9.042, 3.168, 8.408], [6.164, 4.733, 8.32], [2.414, 3.657, 10.398], [2.35, 1.487, 7.113], [8.986, 3.481, 11.145], [4.24, 9.164, 6.727], [5.126, 4.526, 10.723], [10.855, 1.248, 0.076], [7.014, 5.241, 1.442], [7.466, 8.361, 9.179], [5.163, 7.24, 8.838], [5.078, 0.326, 6.971], [2.53, 0.979, 10.108], [5.985, 2.373, 5.548], [7.993, 4.471, 5.866], [4.661, 10.095, 2.986], [6.118, 2.044, 10.887], [2.055, 7.536, 2.454], [1.822, 3.908, 7.681], [2.632, 6.987, 7.58], [0.196, 1.224, 8.862], [1.716, 10.526, 3.399], [6.524, 8.581, 4.489], [1.082, 2.155, 4.342], [11.172, 2.615, 6.382], [10.471, 5.174, 7.164], [8.768, 1.668, 6.07], [4.216, 11.16, 0.555]], "Ta": [[5.243, 5.231, 1.092], [5.301, 3.313, 4.033], [0.934, 9.058, 2.687], [9.476, 3.69, 6.62], [5.613, 3.169, 9.289], [8.992, 9.164, 0.918], [6.945, 1.079, 6.575], [1.024, 4.924, 10.827], [7.92, 7.669, 5.327], [6.019, 0.313, 0.229], [11.261, 9.347, 6.022], [3.412, 0.221, 2.93], [8.887, 5.362, 0.553], [6.887, 6.46, 8.712], [8.091, 4.458, 3.838], [10.538, 1.587, 4.794], [7.68, 10.166, 9.313], [1.9, 3.164, 5.787], [0.949, 5.916, 7.255], [10.782, 10.85, 9.398], [0.395, 1.905, 1.581], [2.764, 10.516, 10.582], [9.835, 2.399, 9.909], [3.721, 8.298, 8.241], [1.913, 2.463, 8.998]]}}, "structure_relaxed_by_dft": {"cubic_cell_side_angstrom": 11.224, "positions_angstrom": {"Nb": [[3.283, 11.015, 6.525], [3.221, 7.701, 0.925], [6.42, 10.063, 3.469]], "O": [[4.37, 1.592, 2.945], [3.987, 2.717, 8.545], [4.922, 7.07, 1.354], [2.001, 1.041, 1.583], [2.98, 10.079, 8.59], [2.502, 6.145, 0.248], [10.7, 9.312, 1.543], [0.138, 8.384, 4.221], [7.018, 2.846, 3.195], [6.701, 2.023, 8.196], [5.855, 10.747, 9.779], [1.0, 5.846, 9.121], [4.358, 4.032, 2.176], [7.788, 5.787, 10.142], [0.114, 7.494, 6.777], [9.34, 4.648, 2.24], [0.931, 10.149, 10.411], [10.62, 10.995, 5.184], [10.115, 1.304, 2.787], [9.019, 0.586, 9.557], [0.796, 3.743, 1.202], [1.649, 9.816, 6.269], [8.402, 6.388, 3.97], [8.046, 9.424, 2.626], [1.286, 4.964, 5.436], [9.557, 3.449, 4.426], [3.485, 0.077, 4.75], [7.574, 10.371, 0.192], [2.414, 9.546, 1.152], [0.198, 3.449, 9.669], [10.539, 9.89, 7.78], [7.57, 6.809, 7.018], [7.544, 10.662, 7.531], [6.735, 11.118, 4.881], [3.436, 3.312, 4.872], [6.502, 0.283, 2.117], [3.456, 8.515, 10.358], [9.475, 9.454, 10.268], [9.136, 8.774, 5.588], [10.651, 5.735, 0.038], [8.608, 7.311, 0.901], [5.964, 4.924, 4.078], [9.044, 3.058, 8.29], [6.175, 4.685, 8.182], [2.498, 3.672, 10.263], [2.288, 1.476, 6.929], [8.883, 3.508, 11.01], [4.271, 9.08, 6.668], [5.181, 4.614, 10.61], [10.792, 1.441, 0.207], [7.069, 5.08, 1.599], [7.295, 8.322, 9.216], [5.052, 7.115, 8.767], [4.991, 0.332, 7.03], [2.626, 0.995, 9.921], [5.852, 2.364, 5.523], [7.852, 4.476, 5.729], [4.604, 9.812, 2.849], [6.107, 2.148, 10.87], [2.124, 7.493, 2.482], [1.777, 3.872, 7.51], [2.593, 6.939, 7.372], [0.238, 1.206, 8.831], [1.624, 10.534, 3.405], [6.384, 8.403, 4.535], [0.897, 2.231, 3.992], [11.037, 2.547, 6.202], [10.352, 5.1, 7.079], [8.606, 1.631, 5.92], [4.196, 11.161, 0.629]], "Ta": [[5.294, 5.169, 1.134], [5.196, 3.209, 3.944], [0.954, 8.99, 2.697], [9.328, 3.653, 6.494], [5.586, 3.196, 9.205], [8.914, 9.097, 0.973], [6.756, 1.034, 6.56], [1.135, 4.917, 10.783], [7.848, 7.536, 5.286], [6.017, 0.421, 0.322], [11.119, 9.233, 5.983], [3.354, 0.088, 2.723], [8.897, 5.336, 0.554], [6.812, 6.425, 8.688], [7.974, 4.42, 3.677], [10.242, 1.507, 4.67], [7.597, 10.118, 9.302], [1.742, 3.133, 5.594], [0.931, 5.848, 7.185], [10.704, 10.736, 9.367], [0.428, 2.017, 1.786], [2.785, 10.467, 10.513], [9.825, 2.395, 9.87], [3.659, 8.228, 8.141], [1.929, 2.475, 8.874]]}}, "run_times": ["melt and quench on the learned potential PET-MAD-S 1.6 (with VASP's single points, to correct its pressure), 6 runs (98 atoms): 4,353 to 10,570 s each on 4 vCPUs (AMD EPYC, Intel Xeon).", "r²SCAN+rVV10 relaxation in VASP, 6 runs (98 atoms): 650 to 1,570 s each on 16 vCPUs (AMD EPYC, Intel Xeon).", "r²SCAN response to a field in VASP, 4 runs (98 atoms): 1,392 to 4,024 s each on 16 vCPUs (AMD EPYC, Intel Xeon).", "r²SCAN+rVV10 force constants in VASP, 4 runs (98 atoms): 490 to 1,054 s each on 16 vCPUs (AMD EPYC, Intel Xeon).", "r²SCAN+rVV10 elastic constants in VASP, 6 runs (98 atoms): 832 to 1,708 s each on 16 vCPUs (AMD EPYC, Intel Xeon).", "HSE06 levels in VASP, 4 runs (98 atoms): 247 to 406 s each on 16 vCPUs (AMD EPYC, Intel Xeon).", "r²SCAN optical spectrum in VASP, 4 runs (98 atoms): 523 to 1,354 s each on 16 vCPUs (AMD EPYC, Intel Xeon)."]}